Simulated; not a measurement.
{"series": "on several surfaces: SiMe₃Cl binds at X–H and loses Me as CH₄", "what_changes": "the surface", "about": "These values are gathered from the members' own records, and the series may have further members that aren't given here. A pair of members is compared in the methods that have both. The methods disagree on it if two put it in opposite orders, each by more than any stated margin, and it's otherwise too close to tell if one is within that margin. Signs are counted likewise. A percentage is null where the mean size is within the margin. Agreement between methods doesn't show that they're right.", "quantities": [{"quantity": "the barrier from the lowest earlier minimum on the surface to the saddle, in eV", "methods_and_checks": ["Plane-wave PAW DFT on slabs in the DFT code, with no zero-point terms. A learned potential proposed the structures, r²SCAN+rVV10 converged them, and any other method is a single point on those. This sort of step missed our check against measurements. Against 4 measured apparent activation energies, of silanes with silica's OH and of water with Al–CH₃, with zero-point terms added, r²SCAN+rVV10 was off by 0.27 eV on average (31% of their mean size), and too low in 2. On the same structures the error was 0.26 eV (30%) in HSE06-D3(BJ), 0.28 eV (33%) in rev-vdW-DF2, 0.48 eV (56%) in RPBE. Of 5 differences over 0.3 eV between those cases, r²SCAN+rVV10 had the right sign in 3, and was off by 0.45 eV (55%) on average. One reference was measured in supercritical CO₂, and one is our slope through two measured rates. No barrier of a metal precursor, or on a nitride, was checked. As a rough test of energies, one molecule's ligand exchanges in r²SCAN+rVV10 released this share of a whole cycle's measured heat, which includes the film's condensation: 72% for Al₂O₃. RPBE has no dispersion term, so can put a state that dispersion binds, as it does a large adsorbed molecule, far too high. The methods' agreement is therefore also counted without it. A value “on a cluster” is a hybrid's on the slab, corrected to the named method on a cluster that is cut from it, and so isn't independent of that hybrid's."], "members": [{"member": "amorphous SiO₂ with 4.1 OH per nm²", "note": "It lies at whichever site of one amorphous patch its own search chose, so a difference from another member can be that of their sites.", "r²SCAN+rVV10": 2.0, "CCSD(T) on a cluster": 2.22, "HSE06-D3(BJ)": 2.13, "rev-vdW-DF2": 2.01, "RPBE": 2.05, "ωB97M-V": 2.16}, {"member": "α-cristobalite SiO₂(101) with 4.9 single silanols per nm²", "note": "Its own record lists a doubt.", "r²SCAN+rVV10": 1.89, "CCSD(T) on a cluster": 2.07, "HSE06-D3(BJ)": 1.95, "rev-vdW-DF2": 1.89, "RPBE": 2.05, "ωB97M-V": 2.0}, {"member": "β-Si₃N₄(0001) with 6.0 NH₂ and 6.0 NH per nm²", "note": "Its own record lists a doubt.", "r²SCAN+rVV10": 2.22, "CCSD(T) on a cluster": 2.39, "HSE06-D3(BJ)": 2.22, "rev-vdW-DF2": 2.23, "RPBE": 2.85, "ωB97M-V": 2.37}], "agreement": {"margin": 0.03, "all methods but CCSD(T) on a cluster and RPBE": {"on_each_member's_sign": {"agree": 3, "disagree": 0}, "on_each_pair's_order": {"agree": 3, "disagree": 0}}, "all methods": {"on_each_member's_sign": {"agree": 3, "disagree": 0}, "on_each_pair's_order": {"agree": 2, "disagree": 0, "too_close_to_tell": 1}}, "HSE06-D3(BJ) against r²SCAN+rVV10": {"on_each_member's_sign": {"agree": 3, "disagree": 0}, "on_each_pair's_order": {"agree": 3, "disagree": 0}, "mean_difference": 0.0633, "mean_absolute_difference_as_percent_of_the_mean_size": 3.1, "mean_absolute_difference_in_changes_between_members_as_percent_of_their_mean_size": 39.4}, "rev-vdW-DF2 against r²SCAN+rVV10": {"on_each_member's_sign": {"agree": 3, "disagree": 0}, "on_each_pair's_order": {"agree": 3, "disagree": 0}, "mean_difference": 0.00667, "mean_absolute_difference_as_percent_of_the_mean_size": 0.3, "mean_absolute_difference_in_changes_between_members_as_percent_of_their_mean_size": 3.0}, "ωB97M-V against r²SCAN+rVV10": {"on_each_member's_sign": {"agree": 3, "disagree": 0}, "on_each_pair's_order": {"agree": 3, "disagree": 0}, "mean_difference": 0.14, "mean_absolute_difference_as_percent_of_the_mean_size": 6.9, "mean_absolute_difference_in_changes_between_members_as_percent_of_their_mean_size": 15.2}, "CCSD(T) on a cluster against r²SCAN+rVV10": {"on_each_member's_sign": {"agree": 3, "disagree": 0}, "on_each_pair's_order": {"agree": 3, "disagree": 0}, "mean_difference": 0.19, "mean_absolute_difference_as_percent_of_the_mean_size": 9.3, "mean_absolute_difference_in_changes_between_members_as_percent_of_their_mean_size": 15.2}, "RPBE against r²SCAN+rVV10": {"on_each_member's_sign": {"agree": 3, "disagree": 0}, "on_each_pair's_order": {"agree": 2, "disagree": 0, "too_close_to_tell": 1}, "mean_difference": 0.28, "mean_absolute_difference_as_percent_of_the_mean_size": 13.7, "mean_absolute_difference_in_changes_between_members_as_percent_of_their_mean_size": 175.8}}}, {"quantity": "the largest rise on the whole way from the reactants to the products, any desorption included, in eV", "methods_and_checks": ["Plane-wave PAW DFT on slabs in the DFT code, with no zero-point terms. A learned potential proposed the structures, r²SCAN+rVV10 converged them, and any other method is a single point on those. This sort of step missed our check against measurements. Against 4 measured apparent activation energies, of silanes with silica's OH and of water with Al–CH₃, with zero-point terms added, r²SCAN+rVV10 was off by 0.27 eV on average (31% of their mean size), and too low in 2. On the same structures the error was 0.26 eV (30%) in HSE06-D3(BJ), 0.28 eV (33%) in rev-vdW-DF2, 0.48 eV (56%) in RPBE. Of 5 differences over 0.3 eV between those cases, r²SCAN+rVV10 had the right sign in 3, and was off by 0.45 eV (55%) on average. One reference was measured in supercritical CO₂, and one is our slope through two measured rates. No barrier of a metal precursor, or on a nitride, was checked. As a rough test of energies, one molecule's ligand exchanges in r²SCAN+rVV10 released this share of a whole cycle's measured heat, which includes the film's condensation: 72% for Al₂O₃. RPBE has no dispersion term, so can put a state that dispersion binds, as it does a large adsorbed molecule, far too high. The methods' agreement is therefore also counted without it. A value “on a cluster” is a hybrid's on the slab, corrected to the named method on a cluster that is cut from it, and so isn't independent of that hybrid's."], "members": [{"member": "amorphous SiO₂ with 4.1 OH per nm²", "note": "It lies at whichever site of one amorphous patch its own search chose, so a difference from another member can be that of their sites.", "r²SCAN+rVV10": 2.0, "CCSD(T) on a cluster": 2.22, "HSE06-D3(BJ)": 2.13, "rev-vdW-DF2": 2.01, "RPBE": 2.17, "ωB97M-V": 2.16}, {"member": "α-cristobalite SiO₂(101) with 4.9 single silanols per nm²", "note": "Its own record lists a doubt.", "r²SCAN+rVV10": 1.89, "CCSD(T) on a cluster": 2.07, "HSE06-D3(BJ)": 1.95, "rev-vdW-DF2": 1.89, "RPBE": 2.18, "ωB97M-V": 2.0}, {"member": "β-Si₃N₄(0001) with 6.0 NH₂ and 6.0 NH per nm²", "note": "Its own record lists a doubt.", "r²SCAN+rVV10": 2.22, "CCSD(T) on a cluster": 2.39, "HSE06-D3(BJ)": 2.22, "rev-vdW-DF2": 2.23, "RPBE": 3.02, "ωB97M-V": 2.37}], "agreement": {"margin": 0.03, "all methods but CCSD(T) on a cluster and RPBE": {"on_each_member's_sign": {"agree": 3, "disagree": 0}, "on_each_pair's_order": {"agree": 3, "disagree": 0}}, "all methods": {"on_each_member's_sign": {"agree": 3, "disagree": 0}, "on_each_pair's_order": {"agree": 2, "disagree": 0, "too_close_to_tell": 1}}, "HSE06-D3(BJ) against r²SCAN+rVV10": {"on_each_member's_sign": {"agree": 3, "disagree": 0}, "on_each_pair's_order": {"agree": 3, "disagree": 0}, "mean_difference": 0.0633, "mean_absolute_difference_as_percent_of_the_mean_size": 3.1, "mean_absolute_difference_in_changes_between_members_as_percent_of_their_mean_size": 39.4}, "rev-vdW-DF2 against r²SCAN+rVV10": {"on_each_member's_sign": {"agree": 3, "disagree": 0}, "on_each_pair's_order": {"agree": 3, "disagree": 0}, "mean_difference": 0.00667, "mean_absolute_difference_as_percent_of_the_mean_size": 0.3, "mean_absolute_difference_in_changes_between_members_as_percent_of_their_mean_size": 3.0}, "ωB97M-V against r²SCAN+rVV10": {"on_each_member's_sign": {"agree": 3, "disagree": 0}, "on_each_pair's_order": {"agree": 3, "disagree": 0}, "mean_difference": 0.14, "mean_absolute_difference_as_percent_of_the_mean_size": 6.9, "mean_absolute_difference_in_changes_between_members_as_percent_of_their_mean_size": 15.2}, "CCSD(T) on a cluster against r²SCAN+rVV10": {"on_each_member's_sign": {"agree": 3, "disagree": 0}, "on_each_pair's_order": {"agree": 3, "disagree": 0}, "mean_difference": 0.19, "mean_absolute_difference_as_percent_of_the_mean_size": 9.3, "mean_absolute_difference_in_changes_between_members_as_percent_of_their_mean_size": 15.2}, "RPBE against r²SCAN+rVV10": {"on_each_member's_sign": {"agree": 3, "disagree": 0}, "on_each_pair's_order": {"agree": 2, "disagree": 0, "too_close_to_tell": 1}, "mean_difference": 0.42, "mean_absolute_difference_as_percent_of_the_mean_size": 20.6, "mean_absolute_difference_in_changes_between_members_as_percent_of_their_mean_size": 190.9}}}, {"quantity": "the saddle's energy from the gas, in eV", "methods_and_checks": ["Plane-wave PAW DFT on slabs in the DFT code, with no zero-point terms. A learned potential proposed the structures, r²SCAN+rVV10 converged them, and any other method is a single point on those. This sort of step missed our check against measurements. Against 4 measured apparent activation energies, of silanes with silica's OH and of water with Al–CH₃, with zero-point terms added, r²SCAN+rVV10 was off by 0.27 eV on average (31% of their mean size), and too low in 2. On the same structures the error was 0.26 eV (30%) in HSE06-D3(BJ), 0.28 eV (33%) in rev-vdW-DF2, 0.48 eV (56%) in RPBE. Of 5 differences over 0.3 eV between those cases, r²SCAN+rVV10 had the right sign in 3, and was off by 0.45 eV (55%) on average. One reference was measured in supercritical CO₂, and one is our slope through two measured rates. No barrier of a metal precursor, or on a nitride, was checked. As a rough test of energies, one molecule's ligand exchanges in r²SCAN+rVV10 released this share of a whole cycle's measured heat, which includes the film's condensation: 72% for Al₂O₃. RPBE has no dispersion term, so can put a state that dispersion binds, as it does a large adsorbed molecule, far too high. The methods' agreement is therefore also counted without it. A value “on a cluster” is a hybrid's on the slab, corrected to the named method on a cluster that is cut from it, and so isn't independent of that hybrid's."], "members": [{"member": "amorphous SiO₂ with 4.1 OH per nm²", "note": "It lies at whichever site of one amorphous patch its own search chose, so a difference from another member can be that of their sites.", "r²SCAN+rVV10": 1.17, "CCSD(T) on a cluster": 1.36, "HSE06-D3(BJ)": 1.14, "rev-vdW-DF2": 1.19, "RPBE": 2.17, "ωB97M-V": 1.29}, {"member": "α-cristobalite SiO₂(101) with 4.9 single silanols per nm²", "note": "Its own record lists a doubt.", "r²SCAN+rVV10": 1.36, "CCSD(T) on a cluster": 1.52, "HSE06-D3(BJ)": 1.33, "rev-vdW-DF2": 1.4, "RPBE": 2.18, "ωB97M-V": 1.45}, {"member": "β-Si₃N₄(0001) with 6.0 NH₂ and 6.0 NH per nm²", "note": "Its own record lists a doubt.", "r²SCAN+rVV10": 1.78, "CCSD(T) on a cluster": 1.92, "HSE06-D3(BJ)": 1.71, "rev-vdW-DF2": 1.83, "RPBE": 3.02, "ωB97M-V": 1.9}], "agreement": {"margin": 0.03, "all methods but CCSD(T) on a cluster and RPBE": {"on_each_member's_sign": {"agree": 3, "disagree": 0}, "on_each_pair's_order": {"agree": 3, "disagree": 0}}, "all methods": {"on_each_member's_sign": {"agree": 3, "disagree": 0}, "on_each_pair's_order": {"agree": 2, "disagree": 0, "too_close_to_tell": 1}}, "HSE06-D3(BJ) against r²SCAN+rVV10": {"on_each_member's_sign": {"agree": 3, "disagree": 0}, "on_each_pair's_order": {"agree": 3, "disagree": 0}, "mean_difference": -0.0433, "mean_absolute_difference_as_percent_of_the_mean_size": 3.0, "mean_absolute_difference_in_changes_between_members_as_percent_of_their_mean_size": 6.6}, "rev-vdW-DF2 against r²SCAN+rVV10": {"on_each_member's_sign": {"agree": 3, "disagree": 0}, "on_each_pair's_order": {"agree": 3, "disagree": 0}, "mean_difference": 0.0367, "mean_absolute_difference_as_percent_of_the_mean_size": 2.6, "mean_absolute_difference_in_changes_between_members_as_percent_of_their_mean_size": 4.9}, "ωB97M-V against r²SCAN+rVV10": {"on_each_member's_sign": {"agree": 3, "disagree": 0}, "on_each_pair's_order": {"agree": 3, "disagree": 0}, "mean_difference": 0.11, "mean_absolute_difference_as_percent_of_the_mean_size": 7.7, "mean_absolute_difference_in_changes_between_members_as_percent_of_their_mean_size": 4.9}, "CCSD(T) on a cluster against r²SCAN+rVV10": {"on_each_member's_sign": {"agree": 3, "disagree": 0}, "on_each_pair's_order": {"agree": 3, "disagree": 0}, "mean_difference": 0.163, "mean_absolute_difference_as_percent_of_the_mean_size": 11.4, "mean_absolute_difference_in_changes_between_members_as_percent_of_their_mean_size": 8.2}, "RPBE against r²SCAN+rVV10": {"on_each_member's_sign": {"agree": 3, "disagree": 0}, "on_each_pair's_order": {"agree": 2, "disagree": 0, "too_close_to_tell": 1}, "mean_difference": 1.02, "mean_absolute_difference_as_percent_of_the_mean_size": 71.0, "mean_absolute_difference_in_changes_between_members_as_percent_of_their_mean_size": 68.9}}}, {"quantity": "the adsorption energy, in eV", "methods_and_checks": ["Plane-wave PAW DFT on slabs in the DFT code, with no zero-point terms. A learned potential proposed the structures, r²SCAN+rVV10 converged them, and any other method is a single point on those. This sort of step missed our check against measurements. Against 4 measured apparent activation energies, of silanes with silica's OH and of water with Al–CH₃, with zero-point terms added, r²SCAN+rVV10 was off by 0.27 eV on average (31% of their mean size), and too low in 2. On the same structures the error was 0.26 eV (30%) in HSE06-D3(BJ), 0.28 eV (33%) in rev-vdW-DF2, 0.48 eV (56%) in RPBE. Of 5 differences over 0.3 eV between those cases, r²SCAN+rVV10 had the right sign in 3, and was off by 0.45 eV (55%) on average. One reference was measured in supercritical CO₂, and one is our slope through two measured rates. No barrier of a metal precursor, or on a nitride, was checked. As a rough test of energies, one molecule's ligand exchanges in r²SCAN+rVV10 released this share of a whole cycle's measured heat, which includes the film's condensation: 72% for Al₂O₃. RPBE has no dispersion term, so can put a state that dispersion binds, as it does a large adsorbed molecule, far too high. The methods' agreement is therefore also counted without it. A value “on a cluster” is a hybrid's on the slab, corrected to the named method on a cluster that is cut from it, and so isn't independent of that hybrid's."], "members": [{"member": "amorphous SiO₂ with 4.1 OH per nm²", "note": "It lies at whichever site of one amorphous patch its own search chose, so a difference from another member can be that of their sites.", "r²SCAN+rVV10": -0.83, "CCSD(T) on a cluster": -0.86, "HSE06-D3(BJ)": -0.99, "rev-vdW-DF2": -0.82, "RPBE": 0.13, "ωB97M-V": -0.87}, {"member": "α-cristobalite SiO₂(101) with 4.9 single silanols per nm²", "note": "Its own record lists a doubt.", "r²SCAN+rVV10": -0.54, "CCSD(T) on a cluster": -0.54, "HSE06-D3(BJ)": -0.61, "rev-vdW-DF2": -0.49, "RPBE": 0.14, "ωB97M-V": -0.55}, {"member": "β-Si₃N₄(0001) with 6.0 NH₂ and 6.0 NH per nm²", "note": "Its own record lists a doubt.", "r²SCAN+rVV10": -0.44, "CCSD(T) on a cluster": -0.47, "HSE06-D3(BJ)": -0.51, "rev-vdW-DF2": -0.4, "RPBE": 0.16, "ωB97M-V": -0.47}], "agreement": {"margin": 0.03, "all methods but CCSD(T) on a cluster and RPBE": {"on_each_member's_sign": {"agree": 3, "disagree": 0}, "on_each_pair's_order": {"agree": 3, "disagree": 0}}, "all methods": {"on_each_member's_sign": {"agree": 0, "disagree": 3}, "on_each_pair's_order": {"agree": 0, "disagree": 0, "too_close_to_tell": 3}}, "HSE06-D3(BJ) against r²SCAN+rVV10": {"on_each_member's_sign": {"agree": 3, "disagree": 0}, "on_each_pair's_order": {"agree": 3, "disagree": 0}, "mean_difference": -0.1, "mean_absolute_difference_as_percent_of_the_mean_size": 16.6, "mean_absolute_difference_in_changes_between_members_as_percent_of_their_mean_size": 23.1}, "rev-vdW-DF2 against r²SCAN+rVV10": {"on_each_member's_sign": {"agree": 3, "disagree": 0}, "on_each_pair's_order": {"agree": 3, "disagree": 0}, "mean_difference": 0.0333, "mean_absolute_difference_as_percent_of_the_mean_size": 5.5, "mean_absolute_difference_in_changes_between_members_as_percent_of_their_mean_size": 10.3}, "ωB97M-V against r²SCAN+rVV10": {"on_each_member's_sign": {"agree": 3, "disagree": 0}, "on_each_pair's_order": {"agree": 3, "disagree": 0}, "mean_difference": -0.0267, "mean_absolute_difference_as_percent_of_the_mean_size": 4.4, "mean_absolute_difference_in_changes_between_members_as_percent_of_their_mean_size": 7.7}, "CCSD(T) on a cluster against r²SCAN+rVV10": {"on_each_member's_sign": {"agree": 3, "disagree": 0}, "on_each_pair's_order": {"agree": 3, "disagree": 0}, "mean_difference": -0.02, "mean_absolute_difference_as_percent_of_the_mean_size": 3.3, "mean_absolute_difference_in_changes_between_members_as_percent_of_their_mean_size": 7.7}, "RPBE against r²SCAN+rVV10": {"on_each_member's_sign": {"agree": 0, "disagree": 3}, "on_each_pair's_order": {"agree": 0, "disagree": 0, "too_close_to_tell": 3}, "mean_difference": 0.747, "mean_absolute_difference_as_percent_of_the_mean_size": 123.8, "mean_absolute_difference_in_changes_between_members_as_percent_of_their_mean_size": 92.3}}}, {"quantity": "the reaction energy, in eV", "methods_and_checks": ["Plane-wave PAW DFT on slabs in the DFT code, with no zero-point terms. A learned potential proposed the structures, r²SCAN+rVV10 converged them, and any other method is a single point on those. This sort of step missed our check against measurements. Against 4 measured apparent activation energies, of silanes with silica's OH and of water with Al–CH₃, with zero-point terms added, r²SCAN+rVV10 was off by 0.27 eV on average (31% of their mean size), and too low in 2. On the same structures the error was 0.26 eV (30%) in HSE06-D3(BJ), 0.28 eV (33%) in rev-vdW-DF2, 0.48 eV (56%) in RPBE. Of 5 differences over 0.3 eV between those cases, r²SCAN+rVV10 had the right sign in 3, and was off by 0.45 eV (55%) on average. One reference was measured in supercritical CO₂, and one is our slope through two measured rates. No barrier of a metal precursor, or on a nitride, was checked. As a rough test of energies, one molecule's ligand exchanges in r²SCAN+rVV10 released this share of a whole cycle's measured heat, which includes the film's condensation: 72% for Al₂O₃. RPBE has no dispersion term, so can put a state that dispersion binds, as it does a large adsorbed molecule, far too high. The methods' agreement is therefore also counted without it. A value “on a cluster” is a hybrid's on the slab, corrected to the named method on a cluster that is cut from it, and so isn't independent of that hybrid's."], "members": [{"member": "amorphous SiO₂ with 4.1 OH per nm²", "note": "It lies at whichever site of one amorphous patch its own search chose, so a difference from another member can be that of their sites.", "r²SCAN+rVV10": -1.74, "CCSD(T) on a cluster": -1.77, "HSE06-D3(BJ)": -1.77, "rev-vdW-DF2": -1.64, "RPBE": -1.11, "ωB97M-V": -1.73}, {"member": "α-cristobalite SiO₂(101) with 4.9 single silanols per nm²", "note": "Its own record lists a doubt.", "r²SCAN+rVV10": -1.64, "HSE06-D3(BJ)": -1.69, "rev-vdW-DF2": -1.55, "RPBE": -1.1, "ωB97M-V": -1.64}, {"member": "β-Si₃N₄(0001) with 6.0 NH₂ and 6.0 NH per nm²", "note": "Its own record lists a doubt.", "r²SCAN+rVV10": -1.06, "CCSD(T) on a cluster": -1.12, "HSE06-D3(BJ)": -1.19, "rev-vdW-DF2": -1.0, "RPBE": -0.38, "ωB97M-V": -1.08}], "agreement": {"margin": 0.03, "all methods but CCSD(T) on a cluster and RPBE": {"on_each_member's_sign": {"agree": 3, "disagree": 0}, "on_each_pair's_order": {"agree": 3, "disagree": 0}}, "all methods": {"on_each_member's_sign": {"agree": 3, "disagree": 0}, "on_each_pair's_order": {"agree": 2, "disagree": 0, "too_close_to_tell": 1}}, "HSE06-D3(BJ) against r²SCAN+rVV10": {"on_each_member's_sign": {"agree": 3, "disagree": 0}, "on_each_pair's_order": {"agree": 3, "disagree": 0}, "mean_difference": -0.07, "mean_absolute_difference_as_percent_of_the_mean_size": 4.7, "mean_absolute_difference_in_changes_between_members_as_percent_of_their_mean_size": 14.7}, "rev-vdW-DF2 against r²SCAN+rVV10": {"on_each_member's_sign": {"agree": 3, "disagree": 0}, "on_each_pair's_order": {"agree": 3, "disagree": 0}, "mean_difference": 0.0833, "mean_absolute_difference_as_percent_of_the_mean_size": 5.6, "mean_absolute_difference_in_changes_between_members_as_percent_of_their_mean_size": 5.9}, "ωB97M-V against r²SCAN+rVV10": {"on_each_member's_sign": {"agree": 3, "disagree": 0}, "on_each_pair's_order": {"agree": 3, "disagree": 0}, "mean_difference": -0.00333, "mean_absolute_difference_as_percent_of_the_mean_size": 0.7, "mean_absolute_difference_in_changes_between_members_as_percent_of_their_mean_size": 4.4}, "RPBE against r²SCAN+rVV10": {"on_each_member's_sign": {"agree": 3, "disagree": 0}, "on_each_pair's_order": {"agree": 2, "disagree": 0, "too_close_to_tell": 1}, "mean_difference": 0.617, "mean_absolute_difference_as_percent_of_the_mean_size": 41.7, "mean_absolute_difference_in_changes_between_members_as_percent_of_their_mean_size": 20.6}, "CCSD(T) on a cluster against r²SCAN+rVV10": {"on_each_member's_sign": {"agree": 2, "disagree": 0}, "on_each_pair's_order": {"agree": 1, "disagree": 0}, "mean_difference": -0.045, "mean_absolute_difference_as_percent_of_the_mean_size": 3.2, "mean_absolute_difference_in_changes_between_members_as_percent_of_their_mean_size": 4.4}}}]}